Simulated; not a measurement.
{"formula": "Ge3TeSe2", "space_group": "P3m1", "property": "point defect", "of": {"defect": "N on Se's site", "site": ["Se", "1b", "1/3", "2/3", 0.8038]}, "method": {"name": "r²SCAN+rVV10 supercell at one k-point, searched from several starting structures in PBEsol, corrected for its size, and set against HSE06's band edges", "program": "VASP 6.6.1, with our DFT code for the band edges and the permittivity, and pydefect 0.10.1 for the correction", "known_error": "Twenty-four acceptors' levels were 0.26 eV from measured ones on average, and mostly too deep; formation energies were 0.5 eV off for Schottky and Frenkel pairs, nearly all in halides, and a like calculation of neutral oxygen vacancies was 0.8 eV off."}, "notes": ["Only the nearest neighbours are listed, so longer bonds may be left out.", "The remaining notes are on the crystal's structure and ground state.", "Without spin–orbit coupling, a narrow gap in r²SCAN+rVV10 of a compound of Sb, Te, Hg or Tl can be too wide as well as too narrow.", "With spin–orbit coupling a gap in r²SCAN+rVV10 is usually too narrow, so it needn't be nearer the real one than the gap without."], "caution": "Some of these results are doubtful; see the notes after them.", "values": {"host_band_gap_eV": 0.69, "stable_charges": [0, -1], "transition_levels": [{"charges": "0/-1", "above_valence_band_eV": 0.0, "below_conduction_band_eV": 0.69, "kind": "shallow acceptor"}], "formation_energy_with_fermi_level_at_valence_band_top_eV": {"0": 2.16, "-1": 2.16}, "formation_energy_with_fermi_level_in_mid_gap_eV": 1.81, "growth_for_these_energies": {"favours_the_defect": "most", "chemical_potentials_from_elements_at_0_K_eV": {"N": -1.03, "Se": -0.48}, "in_equilibrium_with": ["the phases into which the crystal would decompose, in its place", "elemental Ge", "N₂ gas at 1000 K and 1 bar", "solid GeSe from Alexandria"]}}, "structure": {"cell": {"a": 4.007, "c": 10.456}, "sites": [["Ge", "1a", 0, 0, 0], ["Ge", "1b", "1/3", "2/3", 0.323], ["Ge", "1c", "2/3", "1/3", 0.6801], ["Te", "1a", 0, 0, 0.4702], ["Se", "1b", "1/3", "2/3", 0.8038], ["Se", "1c", "2/3", "1/3", 0.1246]], "relaxed_in": "r²SCAN+rVV10", "starting_structure": "a calculated one from the Open Quantum Materials Database"}, "ground_state": {"method": "r²SCAN+rVV10", "program": "our DFT code", "energy_above_hull_meV_per_atom": 55, "magnetic_order": "none"}, "notes_on_the_results": {"notes": ["Charges from +1 to −1 were calculated, in a supercell of 54 atoms whose images lie 12.0 Å apart. There, at one mean-value k-point, away from Γ, VASP relaxed nine defect structures with PBEsol, and then, with r²SCAN+rVV10, the best at each charge that the defect held. A relaxation stops, often at its first step in the second functional, once it is predicted to gain under 4 meV more in the first or 8 meV in the second, and that gain is counted. One that runs out of steps may have up to 50 meV left. The size correction (after Kumagai and Oba) uses a static permittivity of 35 to 99 by axis. Of two sites it is on the one that is lowest at a charge of −1, by 0.03 eV in PBEsol. Its other charges were started only there, and on another site its levels may differ.", "Aligned by the mean electrostatic potential, HSE06's valence-band top lies 0.06 eV below r²SCAN+rVV10's, and its conduction-band bottom 0.09 eV above r²SCAN+rVV10's, whose gap is 0.54 eV with the supercell's settings. These values leave out spin–orbit coupling, which narrows the ground state's gap by 0.12 eV. Unless it is said below, a deep level stays put while those edges move, so its depth changes by that edge's shift.", "The level (0/−1) is shallow: no deeper state of its hole was found by a search that began in PBEsol, and a hydrogen-like model with a calculated band mass of 0.31 free-electron masses binds it by under 0.01 eV.", "At a charge of −1, it has 3 Ge at 1.96 Å, where Se had 6 Ge at 2.65 to 3.09 Å (of which 3 Ge are now 3.41 to 3.54 Å away), and lies 0.5 Å off the site.", "These energies put the crystal 55 meV per atom above its competing phases of other formulas, so it is taken as level with them, which narrows the chemical potentials' range or fixes them.", "N₂ is taken as no richer than at 1000 K and 1 bar, and all else is at 0 K. No growth is in equilibrium with so unstable a crystal. Its own atoms' chemical potentials are on average 0.06 eV higher than those that are used, and one element's may be many times that, which would shift the formation energies, but not the levels."]}, "run_times": {"this_property": ["Our DFT code, r²SCAN single point, 2 runs (6 atoms): 5 s (72 k-points) and 8 s (243 k-points) on 4 vCPUs.", "Our DFT code, r²SCAN single point with band energies (6 atoms, 192 k-points, bands at 124 k-points): 11 s on 16 vCPUs (Intel Xeon).", "Our DFT code, r²SCAN single point with band energies, 2 runs (6 atoms, 192 k-points): 6 s (bands at 15 k-points) and 14 s (bands at 39 k-points) on 4 vCPUs.", "Our DFT code, HSE06 single point with band energies, 2 runs (6 atoms, 144 k-points): 58 s (bands at 1 k-point) and 1.9 min (bands at 5 k-points) on 16 vCPUs.", "Our DFT code, r²SCAN single point with band energies (6 atoms, 144 k-points, bands at 4 k-points): 9 s on 4 vCPUs (Intel Xeon Platinum 8488C).", "Our DFT code, r²SCAN DFPT Γ-point phonons, permittivity and Born charges with their ground state (6 atoms, 243 k-points, 1,125-point k-mesh for the density and further k-points of its own for the field's response): 12 min on 4 vCPUs (Intel Xeon Platinum 8488C).", "pydefect, finite-size charge corrections, 8 runs: 2 to 3 s each on 4 vCPUs, summing to 20 s.", "Its runs, timed or not, include those on the perfect crystal, and any on an element, but not those behind its hull of competing phases."]}}